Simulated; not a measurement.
{"formula": "FrBiTe2", "space_group": "R-3m", "property": "orbital make-up of the electronic states", "method": {"name": "r²SCAN+rVV10, with Löwdin's projections of the states", "program": "our DFT code", "known_error": "In our tests on 61 crystals, our DFT code and VASP agreed within 0.05 eV on a centre and 1 point on a share nine times in ten, but another choice of orbitals often changes a share by 10 to 60% of itself, and typically moves a centre by 0.1 eV, or by 0.3 for an early metal's d and 0.7 for a metal's p."}, "notes": ["Our DFT code projects the states on free atoms' orbitals, made orthogonal by Löwdin's method, and our own script averages over energy, so counts and shares are approximate.", "A shell's centre is the mean energy of the middle 80% of its filled states, over all its element's atoms, and its marks are the means around their 10% and 90% points. Its count includes its share of the bonds, so a formally empty shell has one too.", "Energies are from the valence-band top, and states are counted down to −17 eV. A shell may have gaps between its marks, so its centre is a mean and needn't be a level. Weight in a distant band can pull a mark far out, and the centre too.", "The shares of the highest filled and the lowest empty state are means over any states that are degenerate with them. Those within 0.3 eV can differ, since a flatter band nearby can outweigh that state.", "The rest of the states lies in shells that aren't named, such as most elements' outer s, or in no orbital, as between the atoms. Most metals' empty p shells aren't projected on, so their neighbours' counts and shares take in part of that weight.", "These states are calculated without spin–orbit coupling, which would split Bi 6p and Te 5p, and could mix or swap the make-up of the band edges.", "The remaining notes are on the crystal's structure and ground state.", "Rough estimates, from structures that learned potentials relaxed, put some other structures of this formula higher, and DFT didn't calculate them.", "Nearly all the compounds of Fr from which the hull is built are copies of like elements' compounds, so a missing competing phase is likelier than usual.", "Without spin–orbit coupling, the gap in r²SCAN+rVV10 of a compound of Pb, Bi or Po can be far wider than the real one, as it is in PbTe and Bi₂Te₃.", "With spin–orbit coupling a gap in r²SCAN+rVV10 is usually too narrow, so it needn't be nearer the real one than the gap without."], "values": {"filled_shells": {"Bi 6s": {"electrons_per_atom": 2.0, "centre_eV": -10.1, "lower_mark_eV": -11.9, "upper_mark_eV": -3.8}, "Bi 6p": {"electrons_per_atom": 2.5, "centre_eV": null, "lower_mark_eV": null, "upper_mark_eV": -1.5}, "Te 5s": {"electrons_per_atom": 1.8, "centre_eV": -9.87, "lower_mark_eV": -11.4, "upper_mark_eV": -7.6}, "Te 5p": {"electrons_per_atom": 4.7, "centre_eV": -1.24, "lower_mark_eV": -3.6, "upper_mark_eV": -0.2}}, "shares_within_0.3_eV_of_the_valence_band_top_percent": {"Te 5p": 89, "Bi 6s": 7, "the rest": 3}, "shares_within_0.3_eV_of_the_conduction_band_bottom_percent": {"Bi 6p": 61, "Te 5s": 16, "Te 5p": 13, "the rest": 10}, "shares_of_the_highest_filled_state_percent": {"Te 5p": 88, "Bi 6s": 9, "the rest": 3}, "shares_of_the_lowest_empty_state_percent": {"Bi 6p": 65, "Te 5s": 19, "Te 5p": 3, "the rest": 13}}, "structure": {"cell": {"a": 4.584, "c": 27.202}, "sites": [["Fr", "3a", 0, 0, 0], ["Bi", "3b", 0, 0, 0.5], ["Te", "6c", 0, 0, 0.2305]], "relaxed_in": "r²SCAN+rVV10", "starting_structure": "a guess, made by putting other elements into another crystal's structure, with its cell estimated from like compounds, by learned potentials and a fit to DFT's volumes"}, "ground_state": {"method": "r²SCAN+rVV10", "program": "our DFT code", "energy_above_hull_meV_per_atom": 0, "magnetic_order": "none"}, "notes_on_the_results": {"notes": ["Part of Bi 6p lies far down, among the s bands, which pull its lower mark down to −8.1 eV, and can pull its centre too, which comes out at −2.88 eV, so neither is given as a value."]}, "run_times": {"this_property": ["Our DFT code, r²SCAN+rVV10 single point with density of states (4 atoms, 7×7×7 k-mesh, 14×14×14 k-mesh for the density of states): 17 s on 16 vCPUs (Intel Xeon)."]}}